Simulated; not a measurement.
{"material": "Ni₃Sn with Co on 4 of 18 Ni sites and Sb on 2 of 6 Sn sites", "family": "alloyed compounds of solder joints and wire bonds", "design": {"compound": "Ni3Sn", "pad_additive": "Co", "pad_percent": 20, "solder_additive": "Sb", "solder_percent": 40}, "formula": "Ni7Co2Sn2Sb", "started_from": "a measured structure of the plain compound (Lyubimtsev et al., Journal of Alloys and Compounds 340, 167, 2002; Crystallography Open Database 1534846)", "space_group_of_that_start": "P6_3/mmc", "method": "r²SCAN, at 0 K, with the cell and atoms relaxed and without spin–orbit coupling", "check_against_measurements": {"summary": "For plain compounds the change of volume passed its check against diffraction, where differences between two missed by 1.6 percentage points (root mean square, 106 crystals), or 2.1 for those of Fe and Co (19). So did an additive's effect on it in alloys without Fe or Co, missing by 0.8 in 10 series. The heat was compared with calorimetry on 52 crystals, and on 11 additions, whose effects it missed by 3.7 kJ for each mole of atoms, against a bar of 2.5, and the energy above rivals is unchecked.", "properties": {"change of volume": {"bar": "missed, with an error in an additive's effect of 1.01 percentage points in alloys with Fe or Co, the only ones that missed, against a bar of 1 and 1.7 for predicting no change", "least_change_taken_as_resolved": "2.2 percentage points"}, "heat of reaction": {"bar": "missed, with an error in a change of 11 kJ for each mole of atoms, against a bar of 8 and 27 for predicting no change", "least_change_taken_as_resolved": "11.1 kJ/mol of atoms"}}}, "warnings": "The compound is in the lowest of the ordered structures that were tried, which isn't always the one that is known, and it may form only when hot or under pressure. Most measured compounds of Cu, Ni, Fe and Co give out more heat than is calculated, so a positive heat needn't mean that one doesn't form. The rivals are the elements and a list of binary compounds, calculated in the same way, with no solid solutions or ternary compounds. Phonons aren't tested.", "volume_change_on_forming_from_the_solid_elements_percent": -16.12, "heat_of_formation_kJ_per_mole_of_atoms": -5.99, "energy_above_its_rivals_kJ_per_mole_of_atoms": 8.79, "rivals_lowest_mixture_by_shares_of_the_atoms": {"Ni": 0.25, "Co": 0.167, "Ni3Sn2": 0.417, "NiSb": 0.167}, "largest_move_of_an_atom_on_relaxing_angstrom": 0.11, "largest_strain_of_the_cells_shape_percent": 0.6, "passes_the_test_of_stability": false, "test_of_stability": "On relaxing, no atom moves by over 0.6 Å and the cell's shape strains by at most 12%. The crystal also lies at most 5 kJ for each mole of atoms above its rivals, or, if the compound without additives already lies above its own rivals, at most 5 kJ more than that.", "volume_cubic_angstrom_per_atom": 12.693, "density_g_per_cm3": 9.68, "structure_before_relaxing": {"cell_angstrom": [[6.711, 0.0, 0.0], [0.5853, 6.6854, 0.0], [0.5853, 0.5363, 6.6639]], "symbols": ["Co", "Ni", "Co", "Ni", "Ni", "Ni", "Sb", "Sn", "Ni", "Ni", "Co", "Ni", "Ni", "Ni", "Sb", "Sn", "Ni", "Ni", "Ni", "Ni", "Co", "Ni", "Sn", "Sn"], "fractional_positions": [[0.0892, 0.25, 0.4108], [0.9108, 0.75, 0.5892], [0.25587, 0.57747, 0.41667], [0.74413, 0.42253, 0.58333], [0.91667, 0.07747, 0.75587], [0.08333, 0.92253, 0.24413], [0.25, 0.91667, 0.58333], [0.75, 0.08333, 0.41667], [0.75587, 0.91667, 0.07747], [0.57747, 0.41667, 0.25587], [0.92253, 0.24413, 0.08333], [0.4108, 0.0892, 0.25], [0.58333, 0.74413, 0.42253], [0.75, 0.5892, 0.9108], [0.91667, 0.58333, 0.25], [0.41667, 0.75, 0.08333], [0.42253, 0.58333, 0.74413], [0.24413, 0.08333, 0.92253], [0.5892, 0.9108, 0.75], [0.07747, 0.75587, 0.91667], [0.25, 0.4108, 0.0892], [0.41667, 0.25587, 0.57747], [0.58333, 0.25, 0.91667], [0.08333, 0.41667, 0.75]]}, "structure_after_relaxing": {"cell_angstrom": [[6.7566, -0.0208, -0.023], [0.5685, 6.7274, -0.0229], [0.5649, 0.5174, 6.6968]], "symbols": ["Co", "Ni", "Co", "Ni", "Ni", "Ni", "Sb", "Sn", "Ni", "Ni", "Co", "Ni", "Ni", "Ni", "Sb", "Sn", "Ni", "Ni", "Ni", "Ni", "Co", "Ni", "Sn", "Sn"], "fractional_positions": [[0.08675, 0.25088, 0.40979], [0.91272, 0.75059, 0.58635], [0.25746, 0.56192, 0.41084], [0.74103, 0.42521, 0.58262], [0.918, 0.07661, 0.75557], [0.08689, 0.91992, 0.24714], [0.25089, 0.91423, 0.585], [0.74503, 0.08194, 0.41807], [0.76148, 0.91966, 0.07461], [0.58064, 0.41635, 0.25425], [0.93087, 0.24281, 0.08976], [0.40705, 0.09449, 0.25024], [0.57807, 0.742, 0.4244], [0.75073, 0.59117, 0.90875], [0.91053, 0.58906, 0.24953], [0.42199, 0.75666, 0.07879], [0.42047, 0.58097, 0.74313], [0.24243, 0.08492, 0.92482], [0.59102, 0.90847, 0.74794], [0.07746, 0.75726, 0.91626], [0.24978, 0.41529, 0.09478], [0.41366, 0.25368, 0.57815], [0.58573, 0.24897, 0.91539], [0.07934, 0.4169, 0.75384]]}, "additives_sites": "One ordered arrangement, the lowest that the learned potential PET-MAD found on relaxing candidates. It also gave the starting volume.", "moments_from_a_parallel_start_bohr_magnetons": [1.62, 0.1, 1.71, 0.15, 0.2, 0.21, -0.0, -0.01, 0.14, 0.2, 1.59, 0.2, 0.09, 0.14, 0.0, -0.01, 0.18, 0.23, 0.09, 0.11, 1.63, 0.19, -0.01, -0.02], "run_times": ["search of arrangements with the learned potential PET-MAD (24 atoms): 78 s on 16 vCPUs (AMD EPYC).", "r²SCAN relaxation of the cell (24 atoms): 4,906 s on 16 vCPUs (AMD EPYC).", "r²SCAN relaxation of the cell, 2 runs (24 atoms): 5,317 to 5,924 s each on 60 vCPUs (AMD EPYC, Intel Xeon)."]}